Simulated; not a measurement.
{"formula": "La3Ir3Si", "space_group": "C2/m", "property": "plasma frequency and Fermi velocity", "method": {"name": "r²SCAN", "program": "The DFT code and BoltzTraP2 26.3.1", "known_error": "In our tests on 28 metals, its plasma frequencies missed the measured ones by 13% in the median and were mostly too high, most of all in the magnets Fe and FeSn, at 1.7 and 2.6 times the measured."}, "notes": ["BoltzTraP2 interpolated the bands from 1573 irreducible k-points. The sums over the Fermi surface are at 300 K, without spin–orbit coupling. The plasma frequency is Drude's, unscreened. All electrons are taken to have one mean free path λ, which isn't calculated. Correlations that make electrons heavier are left out."], "values": {"plasma_frequency_eV": 2.18, "rms_fermi_velocity_1e5_m_per_s": 2.87, "resistivity_times_mean_free_path_1e-16_ohm_m2": 32.2, "lowest_plasma_frequency_eV": 1.7, "highest_plasma_frequency_eV": 2.54, "resistivity_times_mean_free_path_along_best_axis_1e-16_ohm_m2": 23.9, "resistivity_times_mean_free_path_along_worst_axis_1e-16_ohm_m2": 50.6}, "structure": {"cell": {"a": 11.155, "b": 4.151, "c": 14.853, "beta": 110.18}, "sites": [["La", "4i", 0.0128, 0, 0.38], ["La", "4i", 0.1056, 0, 0.9264], ["La", "4i", 0.2336, 0, 0.2176], ["Ir", "4i", 0.3055, 0, 0.4566], ["Ir", "4i", 0.377, 0, 0.925], ["Ir", "4i", 0.4571, 0, 0.758], ["Si", "4i", 0.2721, 0, 0.6116]], "relaxed_in": "r²SCAN", "starting_structure": "a calculated one from the Alexandria database"}, "ground_state": {"method": "r²SCAN", "program": "dft", "energy_above_hull_meV_per_atom": 65, "magnetic_order": "none"}, "notes_on_the_results": {"notes": ["The plasma frequency is 2.54 eV along b, 2.23 normal to the ab plane and 1.70 along a, with a root mean square of 2.18. On their own k-mesh, these sums have 0.51 states per eV and atom at the Fermi level.", "The resistivity times λ is 23.9 × 10⁻¹⁶ Ω m² along b, 31.7 at 4° from the normal to the ab plane and 50.6 at 4° from a, with a harmonic mean of 32.2."]}, "run_times": {"this_property": ["r²SCAN single point with band energies, 8 runs (14 atoms, 144 k-points): from 19 s (bands at 82 k-points) to 76 s (bands at 786 k-points) on 16 vCPUs (AMD EPYC), summing to 6.7 min.", "BoltzTraP2, band interpolation and Boltzmann transport, 4 runs (14 atoms, 8 bands): from 2 s (82 irreducible k-points) to 15 s (1,573 irreducible k-points) on 4 vCPUs (AMD EPYC), summing to 23 s.", "Together these used 1.8 vCPU-hours."]}}